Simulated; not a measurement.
{"material": "amorphous SiO₂/largely crystalline HfO₂ with an oxide layer of 75% Ca and 25% Sc", "family": "dipole layers between amorphous silica and largely crystalline hafnia", "design": {"dopant": "Ca", "codopant": "Sc", "share": 25}, "added_cations_1e14_per_cm2": {"Ca": 5.44, "Sc": 1.81}, "method": "Learned potentials made this structure. NEP89 quenched the two films, and PET-MAD relaxed them, and then, with every mass set to 25 u, melted the middle of the stack at 5000 K, held it at 3200 K for 4.5 ps, cooled it to 1400 K in 9 ps and then to 100 K, and relaxed it. r²SCAN at 500 eV (PAW, Γ point, dipole correction) then relaxed it for up to 12 steps, towards 0.12 eV/Å. Atoms tagged 0 stayed where the potentials put them, and those tagged 2 moved as one body. The undoped stacks' and crystalline oxides' values were calculated beforehand in the DFT code, with the same PAW files. A threshold shift is the vacuum step of a blank, which is the same stack with a layer of HfO₂, less this stack's.", "check_against_measurements": "This method missed its check: for six elements, differences between mean shifts were 0.32 V off, where 0.25 was allowed and predicting no change gives 0.44. That supports a large change's direction, and not its size. The other quantities are unchecked. No measured shift was compared for Ca. Measured with Sc alone, in other stacks: −0.05 V for a whole film of its oxide, with fixed charge taken out (Adachi et al., ECS Transactions 11(4), 157, 2007).", "limits": "There is no silicon channel, gate metal or fixed charge, and the layer was put at the interface by hand. The potentials have no explicit long-range electrostatics. PET-MAD's energies favour large dipoles more than r²SCAN's do, so it probably exaggerates differences between layers. The slab's free faces can set its gap. The melt's height is fixed by an assumed volume for each oxide, which the added thickness mostly repeats.", "note": "This is one small glass. Its step scatters from glass to glass by 0.6 to 1.2 V, depending on the layer, so only the mean of many is a prediction. A state's shares are as the DFT code divides it among the atoms, and another division would give other shares.", "zero_of_the_shifts": "The blank only adds HfO₂ to HfO₂, which should shift nothing, yet its vacuum step lies 0.26 ± 0.05 V from that of the stack with no layer, for an unknown cause. So the zero of these shifts is unsure by about that much, and those from the blank were mostly more negative than the measured ones.", "threshold_shift_of_all_cells_V": {"mean": -0.64, "standard_error": 0.078, "cells": 128, "mean_from_the_stack_with_no_layer": -0.376}, "r2SCAN": {"vacuum_step_hafnia_less_silica_eV": -1.837, "slab_gap_eV": 3.767, "highest_filled_state_shares": {"O": 0.93, "Si": 0.03, "Hf": 0.0, "Ca": 0.04, "Sc": 0.0}, "lowest_empty_state_shares": {"O": 0.39, "Si": 0.0, "Hf": 0.6, "Ca": 0.0, "Sc": 0.01}, "threshold_shift_V": 0.219, "largest_force_left_eV_per_angstrom": 0.092, "dopants": {"Ca": {"effective_coordination_number": 4.6, "oxygen_bond_angstrom": 2.348, "share_of_its_oxygens_on_Si": 0.64, "share_of_its_oxygens_on_Hf": 0.55}, "Sc": {"effective_coordination_number": 4.66, "oxygen_bond_angstrom": 2.07, "share_of_its_oxygens_on_Si": 0.22, "share_of_its_oxygens_on_Hf": 0.78}}, "Si_O_Si_bridges": 43, "oxygens_on_one_Si": 11, "O_O_bonds": 0}, "structure_from_the_learned_potentials": {"cell_angstrom": [10.5, 10.5, 29.0], "elements": "O O O O Si O Si O O O O O Si O O Si Si Si O Si Si O O O Si O Si O O Si O O O Si O O O O O Si Si O O Si O O O O O Si Si O O O O O O Si Si O Si O O O Si Si O O Si O O Si O O Hf Hf O O O O O O O O O Hf Hf O Hf O Hf Hf Hf Hf O O Hf O Hf O O O O O O O O Hf Hf O Hf Hf Hf O O O Hf O O O O O O Hf O Hf O O O O O O Hf Hf O O O Hf O O O O Hf Hf Ca O O O O Sc O O O O Ca Ca Ca Sc Ca Ca O", "tags": "10110000110111101011100100001110110111110001000101110100000011100101001011211212112221121211122221221211121222221122222121121111121221211112221211111111111111111", "positions_angstrom": [[3.855, 9.555, 9.583], [8.443, 6.073, 7.988], [4.195, 4.941, 10.499], [6.968, 8.028, 13.406], [9.724, 2.888, 8.47], [2.887, 0.908, 8.174], [4.263, 3.494, 7.142], [10.034, 6.24, 5.978], [0.84, 8.897, 10.29], [4.389, 2.972, 11.943], [4.219, 4.968, 6.475], [10.226, 6.577, 10.342], [3.364, 0.599, 9.677], [2.4, 6.757, 10.64], [4.652, 1.484, 10.092], [7.697, 0.242, 6.0], [1.273, 1.019, 12.145], [8.454, 5.959, 6.355], [4.885, 9.573, 11.965], [1.414, 2.459, 14.749], [4.603, 3.277, 10.306], [3.634, 6.554, 8.337], [2.22, 6.694, 6.173], [8.108, 0.889, 12.026], [1.938, 1.7, 7.088], [7.77, 4.581, 5.765], [6.352, 8.117, 6.259], [4.83, 7.526, 6.115], [7.923, 5.59, 10.371], [5.096, 9.009, 10.486], [8.361, 3.453, 11.88], [3.028, 2.708, 6.386], [8.915, 8.861, 9.197], [9.201, 5.72, 9.401], [8.655, 2.882, 7.282], [9.067, 1.993, 9.674], [2.548, 3.604, 15.093], [1.981, 1.828, 13.363], [0.028, 1.976, 11.773], [8.99, 2.0, 11.298], [7.491, 9.409, 8.642], [9.236, 10.458, 5.556], [0.541, 7.594, 8.073], [1.018, 8.801, 13.676], [6.641, 9.567, 5.527], [3.904, 3.24, 8.734], [10.012, 4.357, 9.104], [6.534, 9.635, 9.952], [6.643, 8.289, 7.842], [3.816, 6.381, 9.931], [7.207, 4.463, 11.228], [4.999, 7.39, 10.43], [7.672, 0.173, 7.634], [0.897, 7.588, 12.574], [0.144, 10.117, 7.841], [0.609, 8.67, 5.672], [5.844, 3.1, 6.971], [0.024, 8.908, 8.921], [0.727, 7.261, 6.473], [7.322, 1.73, 5.447], [0.98, 7.4, 10.975], [0.637, 10.17, 12.821], [10.406, 3.1, 14.89], [1.306, 0.767, 5.916], [0.179, 10.134, 6.21], [7.007, 6.45, 13.654], [0.671, 2.4, 7.889], [6.554, 5.244, 12.522], [3.73, 6.478, 6.739], [7.495, 7.1, 5.713], [2.22, 0.801, 10.859], [7.357, 3.101, 6.354], [2.097, 5.58, 18.8], [7.712, 8.726, 19.286], [7.494, 7.077, 23.125], [6.789, 3.1, 19.423], [6.061, 3.423, 15.066], [8.642, 1.827, 23.552], [7.723, 1.448, 19.833], [8.968, 3.578, 21.74], [6.111, 0.258, 14.319], [5.749, 6.135, 14.71], [3.392, 5.324, 23.55], [0.994, 3.574, 21.547], [0.955, 8.826, 23.505], [6.62, 10.346, 19.462], [6.124, 1.494, 15.831], [8.644, 8.825, 23.553], [1.244, 3.735, 19.493], [6.243, 3.579, 21.54], [5.92, 5.086, 16.502], [0.815, 0.096, 19.387], [3.799, 6.772, 18.541], [7.495, 3.577, 23.126], [3.398, 8.831, 23.549], [6.202, 8.828, 23.494], [4.834, 8.829, 22.019], [2.712, 3.184, 18.226], [10.086, 8.828, 22.03], [3.397, 1.828, 23.548], [0.954, 5.965, 15.599], [3.714, 3.577, 21.732], [0.3, 3.822, 17.603], [8.507, 5.996, 14.092], [5.106, 8.624, 19.8], [3.718, 7.078, 21.74], [5.086, 1.832, 19.883], [4.834, 1.829, 22.019], [7.497, 0.076, 23.126], [0.953, 1.829, 23.507], [10.085, 1.828, 22.032], [2.247, 3.576, 23.129], [6.627, 7.111, 19.524], [10.281, 5.207, 19.873], [8.967, 7.08, 21.734], [6.197, 5.328, 23.497], [2.247, 7.077, 23.13], [6.244, 7.076, 21.538], [0.996, 7.08, 21.546], [7.922, 5.322, 16.488], [3.717, 0.08, 21.732], [7.498, 5.169, 19.398], [5.635, 3.372, 17.723], [2.252, 0.077, 23.131], [6.028, 0.557, 17.698], [9.054, 4.97, 18.136], [10.459, 8.874, 19.938], [4.121, 1.276, 16.173], [0.234, 1.966, 19.848], [0.95, 5.332, 23.498], [4.812, 5.696, 19.901], [8.64, 5.33, 23.549], [4.831, 5.327, 22.021], [9.795, 1.922, 16.778], [6.201, 1.83, 23.493], [8.425, 3.028, 17.963], [3.821, 5.626, 16.781], [2.018, 4.758, 16.654], [5.768, 6.845, 17.71], [8.97, 0.077, 21.74], [0.996, 0.076, 21.55], [6.245, 0.076, 21.54], [4.026, 1.701, 18.1], [10.081, 5.33, 22.025], [2.034, 9.864, 16.497], [9.88, 6.787, 17.661], [8.268, 1.448, 15.595], [2.442, 8.926, 14.423], [6.292, 3.49, 10.332], [9.743, 6.811, 15.57], [2.612, 0.365, 18.583], [10.254, 8.623, 14.731], [2.282, 8.104, 18.287], [10.277, 0.234, 17.702], [8.354, 3.693, 14.28], [5.79, 1.114, 12.036], [4.372, 4.284, 13.586], [0.696, 7.174, 19.201], [8.286, 9.973, 13.786], [4.842, 8.851, 13.98], [1.211, 1.356, 15.917]]}, "structure_after_r2SCAN": {"cell_angstrom": [10.5, 10.5, 29.0], "elements": "O O O O Si O Si O O O O O Si O O Si Si Si O Si Si O O O Si O Si O O Si O O O Si O O O O O Si Si O O Si O O O O O Si Si O O O O O O Si Si O Si O O O Si Si O O Si O O Si O O Hf Hf O O O O O O O O O Hf Hf O Hf O Hf Hf Hf Hf O O Hf O Hf O O O O O O O O Hf Hf O Hf Hf Hf O O O Hf O O O O O O Hf O Hf O O O O O O Hf Hf O O O Hf O O O O Hf Hf Ca O O O O Sc O O O O Ca Ca Ca Sc Ca Ca O", "tags": "10110000110111101011100100001110110111110001000101110100000011100101001011211212112221121211122221221211121222221122222121121111121221211112221211111111111111111", "positions_angstrom": [[3.904, 9.525, 9.516], [8.443, 6.073, 7.988], [4.238, 4.918, 10.493], [7.054, 7.948, 13.271], [9.724, 2.888, 8.47], [2.887, 0.908, 8.174], [4.263, 3.494, 7.142], [10.034, 6.24, 5.978], [0.855, 8.886, 10.283], [4.511, 2.933, 11.909], [4.219, 4.968, 6.475], [10.257, 6.568, 10.322], [3.414, 0.568, 9.64], [2.436, 6.742, 10.628], [4.698, 1.461, 10.042], [7.697, 0.242, 6.0], [1.346, 0.959, 12.096], [8.454, 5.959, 6.355], [4.867, 9.57, 11.926], [1.619, 2.352, 14.668], [4.663, 3.254, 10.272], [3.634, 6.554, 8.337], [2.22, 6.694, 6.173], [8.199, 0.825, 11.973], [1.938, 1.7, 7.088], [7.77, 4.581, 5.765], [6.352, 8.117, 6.259], [4.83, 7.526, 6.115], [7.958, 5.594, 10.374], [5.111, 8.982, 10.461], [8.422, 3.401, 11.823], [3.028, 2.708, 6.386], [8.916, 8.859, 9.201], [9.218, 5.727, 9.387], [8.655, 2.882, 7.282], [9.115, 1.951, 9.652], [2.747, 3.495, 15.012], [2.14, 1.745, 13.267], [0.102, 1.936, 11.762], [9.069, 1.951, 11.267], [7.491, 9.409, 8.642], [9.236, 10.458, 5.556], [0.541, 7.594, 8.073], [1.121, 8.742, 13.633], [6.641, 9.567, 5.527], [3.904, 3.24, 8.734], [10.012, 4.357, 9.104], [6.551, 9.632, 9.961], [6.643, 8.289, 7.842], [3.848, 6.355, 9.921], [7.267, 4.414, 11.174], [5.03, 7.366, 10.424], [7.672, 0.173, 7.634], [0.928, 7.535, 12.545], [0.144, 10.117, 7.841], [0.609, 8.67, 5.672], [5.844, 3.1, 6.971], [0.024, 8.908, 8.921], [0.727, 7.261, 6.473], [7.322, 1.73, 5.447], [1.014, 7.381, 10.941], [0.714, 10.122, 12.808], [10.604, 2.972, 14.822], [1.306, 0.767, 5.916], [0.179, 10.134, 6.21], [7.151, 6.384, 13.568], [0.671, 2.4, 7.889], [6.626, 5.171, 12.484], [3.73, 6.478, 6.739], [7.495, 7.1, 5.713], [2.261, 0.735, 10.802], [7.357, 3.101, 6.354], [2.371, 5.424, 18.702], [7.977, 8.569, 19.136], [7.804, 6.901, 23.005], [7.071, 2.925, 19.303], [6.28, 3.312, 14.956], [8.952, 1.652, 23.433], [7.995, 1.266, 19.705], [9.278, 3.403, 21.62], [6.302, 0.158, 14.204], [5.959, 6.054, 14.685], [3.702, 5.148, 23.431], [1.304, 3.399, 21.428], [1.265, 8.651, 23.386], [6.872, 10.177, 19.33], [6.351, 1.376, 15.716], [8.953, 8.65, 23.434], [1.515, 3.559, 19.37], [6.553, 3.404, 21.421], [6.173, 4.935, 16.408], [1.071, -0.066, 19.272], [4.074, 6.609, 18.432], [7.804, 3.402, 23.007], [3.708, 8.655, 23.43], [6.512, 8.653, 23.375], [5.144, 8.654, 21.9], [2.989, 3.04, 18.125], [10.396, 8.652, 21.911], [3.707, 1.652, 23.429], [1.16, 5.853, 15.492], [4.024, 3.402, 21.612], [0.568, 3.669, 17.49], [8.666, 5.955, 13.968], [5.393, 8.459, 19.696], [4.028, 6.902, 21.62], [5.374, 1.648, 19.763], [5.143, 1.654, 21.9], [7.807, -0.1, 23.007], [1.263, 1.653, 23.388], [10.395, 1.653, 21.912], [2.557, 3.4, 23.01], [6.914, 6.947, 19.403], [10.563, 5.035, 19.754], [9.276, 6.905, 21.615], [6.507, 5.153, 23.377], [2.557, 6.902, 23.011], [6.554, 6.9, 21.419], [1.306, 6.905, 21.426], [8.199, 5.124, 16.351], [4.027, -0.096, 21.613], [7.779, 5.009, 19.282], [5.912, 3.2, 17.606], [2.562, -0.099, 23.012], [6.282, 0.392, 17.567], [9.325, 4.805, 18.021], [10.744, 8.704, 19.822], [4.35, 1.111, 16.075], [0.502, 1.797, 19.743], [1.26, 5.156, 23.379], [5.106, 5.536, 19.782], [8.95, 5.154, 23.43], [5.141, 5.151, 21.902], [10.03, 1.765, 16.662], [6.511, 1.655, 23.374], [8.695, 2.867, 17.87], [4.078, 5.463, 16.674], [2.241, 4.667, 16.556], [6.041, 6.693, 17.605], [9.28, -0.098, 21.621], [1.306, -0.099, 21.431], [6.555, -0.099, 21.42], [4.278, 1.546, 17.992], [10.391, 5.155, 21.906], [2.252, 9.736, 16.409], [10.109, 6.636, 17.571], [8.483, 1.306, 15.505], [2.568, 8.837, 14.332], [6.351, 3.479, 10.242], [9.934, 6.696, 15.485], [2.873, 0.217, 18.497], [10.393, 8.546, 14.717], [2.553, 7.942, 18.156], [10.551, 0.078, 17.583], [8.562, 3.636, 14.213], [5.891, 1.058, 11.963], [4.542, 4.252, 13.533], [0.966, 7.005, 19.081], [8.433, 9.844, 13.66], [4.97, 8.805, 13.909], [1.453, 1.238, 15.826]]}, "run_times": ["melt and quench of 2 cells with the learned potential PET-MAD, 64 runs (161 atoms): 2,062 to 7,058 s each on 4 vCPUs (AMD EPYC, Intel Xeon).", "r²SCAN relaxation, 128 runs (161 atoms): 92 to 856 s each on 16 vCPUs (AMD EPYC, Intel Xeon).", "HSE06 single point, 4 runs (161 atoms): 427 to 442 s each on 16 vCPUs (AMD EPYC)."]}